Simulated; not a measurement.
{"formula": "SrAu2", "space_group": "P6/mmm", "property": "band gap", "method": {"name": "HSE06, without phonons or spin–orbit coupling", "program": "dft", "known_error": "In our tests HSE06 closed several narrow gaps, of up to 0.3 eV, and an optical one of 0.75 eV. A zero can also be false where the real crystal has a lower symmetry."}, "values": {"band_gap_eV": 0.0, "band_gap_with_spin_orbit_eV": null}, "structure": {"cell": {"a": 4.75, "c": 3.908}, "sites": [["Sr", "1a", 0, 0, 0], ["Au", "2d", "1/3", "2/3", 0.5]], "relaxed_in": "r²SCAN", "starting_structure": "a calculated one from the Alexandria database"}, "ground_state": {"method": "r²SCAN", "program": "dft", "energy_above_hull_meV_per_atom": 0, "band_gap_eV": 0.0, "band_gap_with_spin_orbit_eV": 0.0, "magnetic_order": "none"}, "notes_on_the_results": {"notes": ["HSE06 with spin–orbit coupling wasn't run, since so plain a metal would have no gap with it either."]}, "run_times": {"this_property": ["HSE06 single point with band energies (3 atoms, 252 k-points, bands at 4 k-points): 17 s on 16 vCPUs (AMD EPYC)."]}}